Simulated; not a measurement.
{"formula": "K2GeSe4", "space_group": "P2_1/c", "property": "spin–orbit splittings at the band edges", "method": {"name": "r²SCAN with spin–orbit coupling", "program": "dft", "known_error": "In our tests on 11 semiconductors with no atom heavier than tellurium, r²SCAN's split-off energies were typically 5% under the measured ones (in Carrier and Wei, arXiv:cond-mat/0403409), while its gaps are usually too narrow, and its spin splittings have had only one test against measurement (Sakano et al., arXiv:1205.3005)."}, "notes": ["The bands, and so the gap, were made self-consistent with spin–orbit coupling, with no atom moved.", "The crystal has an inversion, which with time reversal keeps every level twofold, so no band's spins are split.", "Coordinates of k are in the reciprocal axes of the conventional cell.", "The remaining notes are on the crystal's structure and ground state.", "The gap in r²SCAN+rVV10 is typically 20 to 30% too narrow, by our tests."], "caution": "The crystal's structure or ground state is in some doubt; see the notes after the results.", "values": {"r²SCAN_gap_without_the_coupling_eV": 2.12, "r²SCAN_gap_with_the_coupling_eV": 2.1, "valence_top_at": "zone-boundary point k = (0.5, 0, 0)", "conduction_bottom_at": "near k = (0.35, 0, −0.56)", "valence_spin_splitting_meV": 0, "valence_spin_splitting_coefficient_α_eV_Å": 0, "conduction_spin_splitting_meV": 0, "conduction_spin_splitting_coefficient_α_eV_Å": 0}, "structure": {"cell": {"a": 11.92, "b": 8.136, "c": 8.894, "beta": 105.4}, "sites": [["K", "4e", 0.0482, 0.0709, 0.2253], ["K", "4e", 0.3488, 0.0858, 0.6864], ["Ge", "4e", 0.2566, 0.6308, 0.542], ["Se", "4e", 0.1234, 0.6687, 0.0383], ["Se", "4e", 0.1999, 0.1309, 0.9548], ["Se", "4e", 0.3584, 0.5414, 0.8032], ["Se", "4e", 0.4235, 0.7209, 0.4523]], "relaxed_in": "r²SCAN+rVV10", "starting_structure": "a calculated one from the Materials Project"}, "ground_state": {"method": "r²SCAN+rVV10", "program": "dft", "energy_above_hull_meV_per_atom": 0, "magnetic_order": "none"}, "notes_on_the_results": {"notes": ["Without the coupling, neither edge is a threefold level that lies clear of the other bands, so no split-off energy is given.", "The remaining notes are on the crystal's structure and ground state.", "Learned potentials relaxed some other structures of this formula and put them higher, and DFT didn't calculate them, so one may still be lower."]}, "run_times": {"this_property": ["r²SCAN single point, 2 runs (28 atoms): 40 s (12 k-points) and 56 s (54 k-points) on 4 vCPUs (Intel Xeon).", "r²SCAN single point with band energies (28 atoms, 12 k-points, bands at 61 k-points): 4 s on one H100 GPU.", "r²SCAN single point with band energies, 3 runs (28 atoms, 12 k-points): from 47 s (bands at 15 k-points) to 1.7 min (bands at 71 k-points) on 4 vCPUs (Intel Xeon 6975P-C), summing to 3.5 min.", "r²SCAN+SOC single point with band energies (28 atoms, 12 k-points, with a search for the band edges over many further k-points): 49 s on 16 vCPUs (AMD EPYC).", "Together these used 34 vCPU-minutes and 4 s of an H100."]}}